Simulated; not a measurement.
{"formula": "ScZr2Nb", "space_group": "P4/mmm", "property": "magnetic ground state among collinear orders", "method": {"name": "r²SCAN", "program": "dft", "known_error": "On metals with no moment on V to Ni or in an f shell in our tests, it told rightly whether a magnet has a net moment or is an antiferromagnet in 4 of 7, gave moments to 7 of 18 that have no magnetic order, and made weak magnets' moments several times too large. Its competing phases and elements may have used any of our builds. Put on one zero, their energies agreed within 0.13 meV per atom in nine of ten, but about one magnetic run in fifty ended in another state."}, "notes": ["The moments are spins alone, and a site's is that within a sphere whose radius is about 0.4 of its atom's shortest bond."], "caution": "Some of these results are doubtful; see the notes after them.", "structure": {"cell": {"a": 3.517, "c": 7.184}, "sites": [["Sc", "1a", 0, 0, 0], ["Zr", "2h", 0.5, 0.5, 0.2814], ["Nb", "1b", 0, 0, 0.5]], "relaxed_in": "r²SCAN", "starting_structure": "a calculated one from the Alexandria database"}, "values": {"magnetic_order": "antiferromagnetic", "kind_of_order_is_decided_in_this_method": true, "net_moment_μB_per_formula_unit": 0.0, "site_moments_μB": {"Zr": [0.22, -0.22], "Nb": [0.12, -0.12]}, "list_of_orders": [{"order": "the ground state's order (spins opposed in all of the Zr–Zr pairs at 4.11 Å)", "energy_meV_per_magnetic_atom": -5.2}, {"order": "parallel spins (0.4 μB on Sc)", "energy_meV_per_magnetic_atom": 0}, {"order": "spins opposed in all of the Sc–Sc pairs at 7.24 Å (0.4 μB on Sc and 0.1 μB on Zr)", "energy_meV_per_magnetic_atom": 7.9}]}, "ground_state": {"method": "r²SCAN", "program": "dft", "energy_above_hull_meV_per_atom": 110}, "notes_on_the_results": {"notes": ["By their coarse meshes of k-points, the list's energies can be several meV off.", "Spins are opposed in all of the Nb–Zr pairs at 2.94 Å and in none of the Zr–Zr pairs at 3.14 Å. The spins form alternating (001) layers, 1.6 to 4.0 Å apart. DFT often gives a metal weak moments that the real one lacks, so this one's may not be real.", "This is the lowest state found from 16 collinear starts. The list's distances and energies, per Zr or Nb atom, are from rougher runs with fewer k-points, on the structure relaxed from parallel spins. With the two compared states relaxed and with the full k-points, this state lies 4.7 meV per Zr or Nb atom below parallel spins. The list leaves out the state without moments, which lies at +17.6."]}}